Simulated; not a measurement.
{"formula": "Ag3PS4", "space_group": "Pmn2_1", "property": "lattice thermal conductivity", "of": {"temperature_K": 300}, "method": {"name": "the phonons' Boltzmann equation with three-phonon, four-phonon and isotope scattering, and wave-like tunnelling between branches, on forces from r²SCAN", "program": "The DFT code, phono3py 4.13 and FourPhonon 1.3, with our own scripts for the force constants", "known_error": "In our tests near 300 K, some in PBEsol, crystals that were too anharmonic for this method or had imaginary modes came out at 0.3 to 4 times the measured value."}, "notes": ["Wavevectors q are in the reciprocal axes of the conventional cell.", "The remaining notes are on the crystal's structure and ground state.", "r²SCAN puts Cu's and Ag's filled d levels too high, so such a compound's gap is typically 0.6 to 1.1 eV too narrow, and can close."], "caution": "Some of these results are doubtful; see the notes after them.", "values": {"conductivity_W_per_m_K": null}, "structure": {"cell": {"a": 7.64, "b": 6.902, "c": 6.518}, "sites": [["Ag", "2a", 0, 0.1469, 0], ["Ag", "4b", 0.2245, 0.3006, 0.4476], ["P", "2a", 0, 0.806, 0.4711], ["S", "2a", 0, 0.0776, 0.6022], ["S", "2a", 0, 0.8084, 0.157], ["S", "4b", 0.2202, 0.6577, 0.5694]], "relaxed_in": "r²SCAN", "starting_structure": "a measured one from the Crystallography Open Database"}, "ground_state": {"method": "r²SCAN", "program": "dft", "energy_above_hull_meV_per_atom": 0, "magnetic_order": "none"}, "notes_on_the_results": {"notes": ["The conductivity isn't settled, since at 300 K the calculated widths of its phonons are on average 15.8% of their frequencies, counting none as over 100%, and we trust this perturbation theory only up to 8%. The fitted force constants give no imaginary phonon.", "The solution itself came to 0.32 W/(m K), as a mean over directions. That and the figures below may be far off, and count as no values. In our tests, crystals that were too anharmonic mostly came out at 0.4 to 0.9 times their measured conductivities, but CuI at 4 times. The force constants were fitted to the forces in 86 randomly displaced supercells, with Born charges found by perturbation theory with r²SCAN.", "By direction, the solution came to 0.33 W/(m K) along a, 0.30 along b and 0.34 along c.", "The heat capacity is 1.73 MJ/(m³ K). In displacements as large as classical thermal motion's, the cubic forces are 22% of the harmonic ones. The strongest bonds set that figure, which says little of a loosely held atom. Over all the modes, most of which carry little heat, the phonons' widths are on average 15.8% of their frequencies. Four-phonon collisions make 35% of the scattering of those that carry the heat.", "Half of the heat is carried by phonons below 27 cm⁻¹, and nine tenths below 213, in a spectrum that reaches 538 and whose widest gap runs from 300 to 396. Half is carried by free paths of over 1.0 nm, in modes that hold 1.2% of the heat capacity. Half is carried by phonons that are faster than 1.0 km/s, and half by those that live longer than 1.1 ps. These medians follow whichever modes still carry the heat, so more scattering can raise them.", "By frequency, in steps of 100 cm⁻¹ from zero, the shares of the heat are 83, 6, 3, 0, 2 and 6%. By branch, counted from the lowest at each wavevector, the first 6 carry 19, 27, 4, 2, 3 and 2%, and the other 42 together 43%.", "These are the 8 modes with the largest shares of the heat on this mesh of 441 wavevectors, each with its number of equivalent wavevectors, its frequency, speed and lifetime, and their joint share: branch 2 at q = (1/7, 0, 0), ×2, 11 cm⁻¹, 1.6 km/s, 20 ps, 5.6%; branch 1 at q = (0, 0, 1/9), ×2, 8 cm⁻¹, 1.3 km/s, 34 ps, 5.4%; branch 2 at q = (0, 1/7, 0), ×2, 11 cm⁻¹, 1.6 km/s, 14 ps, 4.4%; branch 2 at q = (0, 0, 1/9), ×2, 8 cm⁻¹, 1.5 km/s, 18 ps, 3.9%; branch 2 at q = (0, 1/7, 1/9), ×4, 13 cm⁻¹, 1.4 km/s, 6.8 ps, 2.5%; branch 2 at q = (1/7, 1/7, 0), ×4, 15 cm⁻¹, 1.4 km/s, 6.8 ps, 2.5%; branch 1 at q = (1/7, 0, 0), ×2, 10 cm⁻¹, 1.5 km/s, 10 ps, 2.5%; branch 1 at q = (1/7, 0, 1/9), ×4, 13 cm⁻¹, 1.4 km/s, 6.5 ps, 2.4%. The modes nearest Γ also stand for the longer waves that the mesh misses, so their shares, and those of the lowest frequencies, depend on the mesh. The four-phonon rates are sampled at random, so the lifetime and share of a mode that is scattered mostly that way can be far off.", "It would be 20% higher without four-phonon scattering, the same with one isotope of each element, and the same by relaxation times. Tunnelling between modes gives 71% of it, or 0.23 W/(m K), which is left out of the shares of the heat above. Tunnelling isn't calculated again for any figure in grains, with one isotope or without four-phonon scattering. Our own correction for the longest sound waves, which phono3py's mesh samples poorly, gives 4% of the conductivity. In grains of 100 nm, whose walls scatter every phonon, it is 0.32 W/(m K), or 100% as much.", "At 300 K its phonons are strongly damped. Heat then also shifts their frequencies, which is left out, and can change the value by a third or more.", "Its harmonic spectrum, by frozen waves, leaves it unsettled whether any mode is imaginary. The lowest came out at 6i cm⁻¹ at q = (1/2, 1/2, 0)."]}, "run_times": {"this_property": ["Drawing of randomly displaced supercells: 2 s on 4 vCPUs (AMD EPYC).", "r²SCAN single point, 90 runs: from 8 s (64 atoms, 4 k-points) to 34 s (80 atoms, 9 k-points) on 16 vCPUs (AMD EPYC), summing to 26 min.", "r²SCAN DFPT permittivity and Born charges with their ground state (16 atoms, 48 k-points, further k-points of its own for the field's response): 68 s on 16 vCPUs (AMD EPYC).", "phono3py and FourPhonon, phonon Boltzmann transport with three-phonon scattering and randomly sampled four-phonon processes, after a fit of force constants to given forces (16 atoms, 441 three-phonon q-points): 2.7 min on 16 vCPUs (Intel Xeon).", "Together these used 8.0 vCPU-hours."]}}